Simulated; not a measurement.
{"formula": "SrMg2Sb2", "space_group": "P-3m1", "property": "point defect", "of": {"defect": "Mg on Sr's site"}, "method": {"name": "DD-RSH-CAM supercell at one k-point, with the atoms held where r²SCAN+rVV10 left them after a search in PBEsol, and corrected for its size", "program": "VASP 6.6.1, with our DFT code for the band gap and the permittivities, and pydefect 0.10.1 for the correction"}, "notes": ["Charges from +2 to −2 were calculated, in a supercell of 50 atoms whose images lie 11.3 Å apart. There, at one mean-value k-point, away from Γ, VASP relaxed 15 defect structures with PBEsol, and then, with r²SCAN+rVV10, the best at each charge that the defect held. A relaxation stops, often at its first step in the second functional, once it is predicted to gain under 4 meV more in the first or 8 meV in the second, and that gain is counted. One that runs out of steps may have up to 50 meV left. The size correction (after Kumagai and Oba) uses a static permittivity of 13.2 to 14.6 by axis.", "An electron that might trap itself beside it wasn't sought. Only the nearest neighbours are listed, so longer bonds may be left out.", "The remaining notes are on the crystal's structure and ground state.", "The gap in r²SCAN+rVV10 is typically 20 to 30% too narrow, by our tests.", "With spin–orbit coupling a gap in r²SCAN+rVV10 is usually too narrow, so it needn't be nearer the real one than the gap without."], "values": {"host_band_gap_eV": 1.61, "stable_charges": [0], "transition_levels": []}, "structure": {"cell": {"a": 4.708, "c": 7.821}, "sites": [["Sr", "1a", 0, 0, 0], ["Mg", "2d", "1/3", "2/3", 0.3723], ["Sb", "2d", "1/3", "2/3", 0.7429]], "relaxed_in": "r²SCAN+rVV10", "starting_structure": "a measured one from the Crystallography Open Database"}, "ground_state": {"method": "r²SCAN+rVV10", "program": "our DFT code", "energy_above_hull_meV_per_atom": 0, "magnetic_order": "none"}, "notes_on_the_results": {"notes": ["VASP then ran DD-RSH-CAM on one of the defect's structures and on the perfect cell, with the atoms held. Those are the states that were stable in r²SCAN or might become so, and the hybrid hasn't tested any other charge. The valence-band top is the perfect cell's highest level, moved by r²SCAN's step from its k-point to the true top, and the gap of 1.6 eV is DD-RSH-CAM's by our DFT code. These values leave out spin–orbit coupling, which narrows the ground state's gap by 0.21 eV. DD-RSH-CAM's share of exact exchange falls from 100% at short range to 12% at long range, which is the inverse of the crystal's electronic permittivity, and is half way between at 0.4 Å.", "The defect is neutral at every Fermi level, with no level found in the gap. No positive state was found to be stable in the gap. No negative state was found to be stable in the gap.", "Counting from the valence-band top, the study from r²SCAN+rVV10's energies, in HSE06's gap of 1.5 eV, has no level in the gap.", "At a charge of 0, it has 6 Sb at 3.24 to 3.29 Å and 6 Mg at 3.97 to 4.00 Å, where Sr had 6 Sb at 3.38 Å and 6 Mg at 3.98 Å."], "on_the_method": {"known_error": "This sort of defect wasn't checked systematically, but donors' levels deeper than 0.1 eV were 0.4 eV from measured ones on average, and anion vacancies' 0.2 eV."}}, "run_times": {"this_property": ["Our DFT code, r²SCAN DFPT permittivity and Born charges with their ground state (5 atoms, 144 k-points, further k-points of its own for the field's response): 35 s on 4 vCPUs (AMD EPYC 9R45).", "Our DFT code, RPA@r²SCAN dielectric matrix at one q-point with its ground state (5 atoms, 4 k-points, 626 empty bands, 150 eV screening cutoff): 13 s on 16 vCPUs (AMD EPYC).", "Our DFT code, DD-RSH-CAM single point (5 atoms, 144 k-points): 15 s on 16 vCPUs (AMD EPYC).", "Our DFT code, DD-RSH-CAM's screened stand-in single point with band energies (5 atoms, 144 k-points, bands at 1 k-point): 23 s on 16 vCPUs (AMD EPYC).", "Our DFT code, r²SCAN single point, 2 runs (5 atoms): 5 s (75 k-points) and 7 s (288 k-points) on 4 vCPUs (AMD EPYC).", "Our DFT code, r²SCAN single point with band energies, 2 runs (5 atoms, 75 k-points): 6 s (bands at 22 k-points) and 9 s (bands at 68 k-points) on 4 vCPUs (AMD EPYC).", "Our DFT code, HSE06 single point with band energies (5 atoms, 144 k-points, bands at 1 k-point): 16 s on 16 vCPUs (AMD EPYC).", "Our DFT code, r²SCAN single point with band energies (5 atoms, 144 k-points, bands at 4 k-points): 3 s on 4 vCPUs (AMD EPYC).", "Our DFT code, r²SCAN DFPT Γ-point phonons, permittivity and Born charges with their ground state (5 atoms, 144 k-points, 405-point k-mesh for the density and further k-points of its own for the field's response): 48 s on 16 vCPUs (Intel Xeon).", "pydefect, finite-size charge corrections, 12 runs: 2 to 3 s each on 4 vCPUs (AMD EPYC), summing to 26 s.", "Its runs, timed or not, include those on the perfect crystal, and the semilocal search for the defect's structures."]}}